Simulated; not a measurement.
{"formula": "Dy4GaSbS9", "space_group": "Aea2", "property": "the gap and the moments in a hybrid functional", "method": {"name": "a hybrid functional, starting from the crystal as relaxed in r²SCAN", "program": "dft", "settings": {"hybrid": "B3LYP"}, "run_in": "B3LYP", "as_run": ["The DFT code calculated the crystal as relaxed in r²SCAN, with no atom moved, in B3LYP, which has 20% exact exchange at every range, with parameters fitted to molecules."], "in_general": "Bands and any moments are made self-consistent in the hybrid from the ground state's magnetic order, with atoms held and without spin–orbit coupling. The less a crystal screens, the more exact exchange it needs. In our tests against 125 nonmagnetic solids' measured gaps, HSE06 was mostly nearer where PBE0 gave under 5 eV, which averaged 0.5 too wide. PBE0 was nearer above. Beyond 6.5 eV both fell short. The DFT code gives the levels and the moments, and our own scripts find the band edges among them.", "caveats": ["The 4f electrons of Dy are held in the core, so these bands lack their levels, some of which may really lie inside a gap.", "Our PAW files hold the 4f electrons of Dy in the core, as those of a trivalent ion, so its 4f moments and levels are left out unless a method treats that shell by name."]}, "notes": ["The DFT code calculated the crystal as relaxed in r²SCAN, with no atom moved, in B3LYP, which has 20% exact exchange at every range, with parameters fitted to molecules.", "The 4f electrons of Dy are held in the core, so these bands lack their levels, some of which may really lie inside a gap."], "values": {"band_gap_by_B3LYP_in_eV": 3.54}, "structure": {"cell": {"a": 13.488, "b": 13.842, "c": 14.099}, "sites": [["Dy", "8b", 0.0995, 0.1716, 0], ["Dy", "8b", 0.1039, 0.1093, 0.4534], ["Dy", "8b", 0.1865, 0.1659, 0.719], ["Dy", "8b", 0.1883, 0.3902, 0.4919], ["Ga", "8b", 0.0903, 0.3947, 0.2272], ["Sb", "8b", 0.1141, 0.4204, 0.7634], ["S", "4a", 0, 0, 0.0081], ["S", "4a", 0, 0, 0.6341], ["S", "8b", 0.014, 0.1928, 0.8197], ["S", "8b", 0.0695, 0.254, 0.575], ["S", "8b", 0.0819, 0.0945, 0.257], ["S", "8b", 0.0996, 0.4093, 0.9366], ["S", "8b", 0.1886, 0.3005, 0.1322], ["S", "8b", 0.1968, 0.4866, 0.316], ["S", "8b", 0.2442, 0.2321, 0.3873], ["S", "8b", 0.2464, 0.0578, 0.0713]], "relaxed_in": "r²SCAN", "starting_structure": "a measured one from the Crystallography Open Database"}, "notes_on_the_results": {"notes": ["Band gap (B3LYP): 3.54 eV, indirect, from a point near k = (0.35, 0.03, 0) to the zone-boundary point k = (0, 0, 1). The least direct gap is 3.59 eV, at a point near k = (0.28, 0.04, 0.06). r²SCAN's own gap is 2.61 eV, and its least direct gap is 2.66 eV. Here k is in the reciprocal axes of the conventional cell."]}, "run_times": {"this_calculation": ["B3LYP single point with band energies (60 atoms, 4 k-points, bands at 6 k-points): 15 min on 32 vCPUs (AMD EPYC)."]}}